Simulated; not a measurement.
{"formula": "Mg2CdZnSe4", "space_group": "I-42m", "property": "point defect", "of": {"defect": "Zn on Mg's site"}, "method": {"name": "HSE06 supercell at one k-point, with the atoms held where r²SCAN+rVV10 left them after a search in PBEsol, and corrected for its size", "program": "VASP 6.6.1, with our DFT code for the band gap and the permittivities, and pydefect 0.10.1 for the correction", "known_error": "This sort of defect wasn't checked systematically, but donors' levels deeper than 0.1 eV were 0.3 eV from measured ones on average, and anion vacancies' 0.5 eV."}, "notes": ["Charges from +2 to −2 were calculated, in a supercell of 48 atoms whose images lie 11.0 Å apart. There, at one mean-value k-point, away from Γ, VASP relaxed 16 defect structures with PBEsol, and then, with r²SCAN+rVV10, the best at each charge that the defect held. A relaxation stops, often at its first step in the second functional, once it is predicted to gain under 4 meV more in the first or 8 meV in the second, and that gain is counted. One that runs out of steps may have up to 50 meV left. The size correction (after Kumagai and Oba) uses a static permittivity of 7.9 to 8.1 by axis.", "VASP then ran HSE06 on one of the defect's structures and on the perfect cell, with the atoms held. Those are the states that were stable in r²SCAN or might become so, and the hybrid hasn't tested any other charge. The valence-band top is the perfect cell's highest level, moved by r²SCAN's step from its k-point to the true top, and the gap of 2.7 eV is HSE06's by our DFT code.", "An electron that might trap itself beside it wasn't sought. Only the nearest neighbours are listed, so longer bonds may be left out.", "The remaining notes are on the crystal's structure and ground state.", "The gap in r²SCAN+rVV10 is typically 20 to 30% too narrow, by our tests."], "caution": "Some of these results are doubtful; see the notes after them.", "values": {"host_band_gap_eV": 2.71, "stable_charges": [0], "transition_levels": []}, "structure": {"cell": {"a": 5.918, "c": 11.706}, "sites": [["Mg", "4d", 0, 0.5, 0.25], ["Cd", "2a", 0, 0, 0], ["Zn", "2b", 0, 0, 0.5], ["Se", "8i", 0.2359, 0.2359, 0.3755]], "relaxed_in": "r²SCAN+rVV10", "starting_structure": "a calculated one from the Alexandria database"}, "ground_state": {"method": "r²SCAN+rVV10", "program": "our DFT code", "energy_above_hull_meV_per_atom": 20, "magnetic_order": "none"}, "notes_on_the_results": {"notes": ["The defect is neutral at every Fermi level, with no level found in the gap. No positive state was found to be stable in the gap. No negative state was found to be stable in the gap.", "Counting from the valence-band top, the study from r²SCAN+rVV10's energies, in the same gap, has no level in the gap.", "At a charge of 0, it has 4 Se at 2.46 Å, where Mg had 4 Se at 2.56 Å.", "HSE06 often makes so wide a gap too narrow, by a few tenths of an eV or, in the widest, by over 2 eV, so levels may lie further from one edge or both than is given, and one just inside the true gap may be missed."]}, "run_times": {"this_property": ["Our DFT code, r²SCAN single point, 2 runs (8 atoms): 6 s (75 k-points) and 11 s (200 k-points) on 4 vCPUs.", "Our DFT code, r²SCAN single point with band energies, 3 runs (8 atoms): from 5 s (75 k-points, bands at 3 k-points) to 17 s (75 k-points, bands at 49 k-points) on 4 vCPUs, summing to 30 s.", "Our DFT code, HSE06 single point (8 atoms, 75 k-points): 55 s on 16 vCPUs (AMD EPYC).", "Our DFT code, r²SCAN DFPT Γ-point phonons, permittivity and Born charges with their ground state (8 atoms, 75 k-points, further k-points of its own for the field's response): 23 s on 16 vCPUs (AMD EPYC).", "pydefect, finite-size charge corrections, 13 runs: 2 to 4 s each on 4 vCPUs (AMD EPYC), summing to 33 s.", "Its runs, timed or not, include those on the perfect crystal, and the semilocal search for the defect's structures."]}}